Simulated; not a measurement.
{"formula": "ZrNbSi", "space_group": "Pnma", "property": "optical response and colour of a metal", "method": {"name": "r²SCAN", "program": "dft", "known_error": "In our tests on 21 metals, its reflectance near 633 nm missed the measured one by 4 percentage points in the median, but by 19 to 28 in copper, TiN and AuAl₂, and in an earlier test by 38 in VN."}, "notes": ["The spectrum is that of independent particles, without local fields or spin–orbit coupling. The free electrons' damping isn't calculated, but taken as 0.1 eV. The transitions between bands are smeared by 0.1 eV, and their lifetimes, which would smooth peaks and dips, are left out.", "A reflectance is a flat surface's at normal incidence, and the colour is that of its mirror reflection in daylight. They and ε are means over polarisations. The film is free-standing and has that mean ε, and the sunlight is AM1.5G. The sphere is far smaller than the wavelength, and a value for a range is a mean over photon energy. The dip is the lowest clear local minimum from 390 to 750 nm, and its place is only rough.", "The lowest plasmon is taken as the first energy at which ε₁ rises through zero with an ε₂ under 2, or under 5 if that zero is sharp. The strongest peak of energy loss can lie far higher. Over 8 eV ε₁ often grazes zero, so the plasmon can be many eV wide, and another zero could have counted. Its energy hasn't been tested against measurement."], "values": {"unscreened_plasma_energy_of_free_electrons_eV": 3.01, "least_unscreened_plasma_energy_over_polarisations_eV": 2.57, "polarisation_of_plasmon_and_onset": "along b", "lowest_plasmon_eV": 18.59, "interband_onset_eV": null, "reflectance_percent": {"450 nm": 48, "550 nm": 52, "633 nm": 53, "650 nm": 53}, "permittivity_at_633_nm": {"ε1": 3.1, "ε2": 22}, "dip_in_reflectance": {"wavelength_nm": 400, "reflectance_percent": 45}, "interband_ε2": {"0.5 eV": 56, "0.75 eV": 47, "1 eV": 38, "1.25 eV": 30, "1.5 eV": 27, "2 eV": 22, "3 eV": 14, "5 eV": 8.7}, "colour_CIELAB": {"L*": 77, "a*": 0, "b*": 4, "C*": 4}, "sunlight_absorbed_by_an_opaque_piece_percent": 44, "daylight_through_a_10_nm_film_percent": 22, "width_of_hyperbolic_range_eV": 0.0, "absorption_of_a_small_sphere_in_water_um2_per_um3": {"400 to 700 nm": 13, "700 to 1350 nm": 4.6}, "mean_interband_ε2_from_800_to_2500_nm": 39}, "structure": {"cell": {"a": 7.007, "b": 3.639, "c": 8.498}, "sites": [["Zr", "4c", 0.0461, 0.25, 0.1667], ["Nb", "4c", 0.1305, 0.25, 0.5589], ["Si", "4c", 0.2516, 0.25, 0.8605]], "relaxed_in": "r²SCAN", "starting_structure": "a calculated one from the Open Quantum Materials Database"}, "ground_state": {"method": "r²SCAN", "program": "dft", "energy_above_hull_meV_per_atom": 0, "magnetic_order": "none"}, "notes_on_the_results": {"notes": ["The free electrons' plasma energy is 3.01 eV (2.7 along a, 3.7 along b and 2.6 along c). The plasmon is given for light polarised along b, where the crystal conducts best. That polarisation's ε₁ first rises through zero at 0.88 eV, but with an ε₂ of 28 that is too damped to count as a plasmon. The lowest zero that is sharp, or has little loss, is the plasmon at 18.59 eV.", "Up to 8 eV, the mean ε₂ of the transitions between bands has a local peak of 9.6 at 6.9 eV. For light polarised along b, the ε₂ of the transitions between bands is already over 1 at 0.3 eV, the lowest energy that is looked at, so no onset is given. A clear window, in which it stays under 1 just above the plasmon, is looked for only where the plasmon lies under 5 eV.", "The absorption of a small sphere of it in water has no strong, clear peak between 0.5 and 5 eV, but rises to 61 μm² per μm³ by 5 eV. The sphere's plasmon needs ε₁ near −3.5 and a small ε₂.", "From 5.52 eV to 6.93 eV, ε₁ is negative for one polarisation and positive for another, and that is the widest of several such stretches. But to count as hyperbolic it has to be larger in size than ε₂ in both, and no such range is 0.05 eV wide. Within that stretch it comes nearest at 5.84 eV, where ε is −0.04 + 7.4i along a, −2.2 + 7.4i along b and 1.8 + 6.7i along c."]}, "run_times": {"this_property": ["r²SCAN single point with independent-particle optics (12 atoms, 280 k-points, 104 empty bands): 22 min on 4 vCPUs (AMD EPYC)."]}}